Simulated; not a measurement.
{"material": "amorphous B₅₆Si₄₄ oxide", "family": "silicate glasses and oxynitrides", "design": {"base": "Si", "second": "B", "second_percent": 56, "third": null, "third_percent": 0, "fourth": null, "fourth_percent": 0, "nitrogen": 0}, "nominal_atomic_percent": {"B": 20.59, "O": 63.24, "Si": 16.18}, "method": "One cell of this glass, which learned potentials quenched from the melt and DFT then relaxed. One cell's values scatter about the glass's. Springs kept the hot anions from pairing. So fast a quench leaves more disorder than a real glass has, and the composition may really crystallise or unmix. VASP then calculated the cells in r²SCAN+rVV10 at one k-point, without spin. A learned potential proposes how the ions follow a strain or a field, and directions in which it slides are pinned. That can leave one cell's modulus a fifth too high. The moduli are Voigt's averages, an upper bound. Neighbours are counted within 1.32 times the cation's usual distance to its three nearest anions, and their means are over the cations. The mean bond length averages each kind of bond's median. The formation energy is from the elements' crystals and molecules, with no correction. The electrons' responses are plain r²SCAN's. The spectrum is of independent electrons on a finer mesh, with the empty bands raised by HSE06's shift. Tauc's line is fitted where α is 30,000 to 200,000 per cm, and no gap is given where it ends well below the cells' lowest transitions. The index is at 633 nm, from ε∞ in a finite field, with that spectrum's dispersion.", "check_against_measurements": {"summary": "Against measurements on dense films and bulk glasses of oxides and oxynitrides, this method's mean error, and its root-mean-square error in a change, were: density 1% low and 5% (45 cases); Young's modulus 18% low and 21% (29 cases); index 1% high and 3% (34 cases); dielectric constant κ 3% low and 37% (76 cases); Tauc gap 13% low and 23% (31 cases, and 1 with no value). Over amorphous materials of all sorts, they were 1% high and 2% for 50 bond lengths, and 1% high and 13% for 53 coordination numbers. No formation energy or thermal conductivity was compared.", "properties": {"density": {"bar": "met", "least_change_taken_as_resolved": "12%"}, "Young's modulus": {"bar": "missed, with an error in a change of 21% (23% among films), against a bar of 11% and 64% for predicting no change", "least_change_taken_as_resolved": "26%"}, "refractive index": {"bar": "missed, with an error in a change of 4.1% among films, against a bar of 3.5% and 19% for predicting no change", "least_change_taken_as_resolved": "7%"}, "dielectric constant κ": {"bar": "missed, with an error in a change of 37% (45% among films), against a bar of 15% and 90% for predicting no change", "least_change_taken_as_resolved": "57%"}, "Tauc gap": {"bar": "missed, with an error in a change of 23%, against a bar of 9% and 39% for predicting no change", "least_change_taken_as_resolved": "26%"}, "mean bond length": {"bar": "missed, with an error in a change of 2.7% among films, against a bar of 2% and 22% for predicting no change", "least_change_taken_as_resolved": "4%"}, "mean coordination number": {"bar": "missed, with an error in a change of 13% (15% among films), against a bar of 10% and 69% for predicting no change", "least_change_taken_as_resolved": "17%"}}}, "atoms_in_the_cell": {"B": 20, "O": 62, "Si": 16}, "density_g_per_cm3": 2.063, "youngs_modulus_gpa": 38.679, "mean_coordination": 3.5, "mean_bond_length_angstrom": 1.495, "formation_energy_ev_per_atom": -2.725, "bulk_modulus_gpa": 25.902, "shear_modulus_gpa": 15.458, "failures": [], "structure_from_the_learned_potential": {"cubic_cell_side_angstrom": 11.084, "positions_angstrom": {"B": [[8.215, 2.087, 1.214], [7.544, 0.334, 8.357], [5.313, 2.796, 5.451], [3.17, 8.058, 8.047], [7.845, 10.705, 3.974], [10.085, 2.524, 6.332], [6.002, 1.62, 0.496], [5.591, 5.917, 0.135], [1.367, 1.656, 2.973], [4.197, 8.457, 2.898], [0.841, 8.235, 7.41], [1.666, 0.38, 5.16], [8.983, 8.255, 4.105], [4.756, 4.206, 7.435], [0.71, 0.982, 7.298], [2.409, 1.073, 9.252], [4.343, 6.101, 9.02], [10.839, 8.574, 2.515], [7.805, 1.866, 5.298], [9.925, 8.75, 0.385]], "O": [[8.115, 8.041, 6.944], [7.255, 10.318, 2.826], [6.633, 5.081, 4.189], [4.881, 5.517, 10.103], [5.174, 0.479, 3.484], [2.998, 0.062, 4.946], [8.297, 5.42, 2.209], [1.14, 3.173, 0.394], [4.208, 8.629, 4.261], [2.847, 1.55, 2.775], [5.018, 3.072, 8.065], [5.066, 5.647, 1.367], [8.991, 5.044, 10.893], [3.687, 0.961, 8.743], [9.551, 8.771, 2.939], [9.194, 7.602, 0.373], [6.247, 0.769, 8.305], [1.852, 8.252, 8.334], [9.186, 5.042, 4.576], [9.904, 7.868, 5.089], [1.18, 8.228, 6.08], [0.747, 0.994, 1.828], [5.457, 2.143, 10.448], [10.64, 8.147, 7.886], [6.88, 2.423, 1.195], [2.424, 5.067, 1.756], [0.924, 1.027, 4.248], [1.232, 0.071, 6.438], [6.797, 6.52, 11.038], [9.17, 3.001, 1.505], [7.883, 7.371, 3.963], [10.709, 1.144, 10.514], [1.053, 3.088, 3.041], [8.37, 0.653, 9.374], [4.893, 9.3, 2.081], [11.048, 8.806, 1.189], [3.492, 7.441, 2.34], [0.752, 8.126, 3.373], [8.283, 9.683, 4.857], [5.117, 4.189, 6.022], [8.752, 2.53, 5.963], [5.694, 0.349, 0.879], [1.363, 1.358, 8.424], [9.546, 9.797, 10.681], [5.302, 6.804, 5.735], [7.988, 10.661, 7.297], [0.542, 5.942, 5.038], [10.84, 3.63, 6.088], [3.718, 8.523, 6.903], [6.008, 9.355, 6.062], [8.041, 0.904, 4.354], [9.767, 5.841, 6.99], [3.917, 7.383, 8.993], [6.501, 2.237, 5.548], [4.187, 2.378, 4.915], [10.546, 1.491, 7.051], [8.575, 6.844, 9.056], [2.215, 0.977, 10.586], [10.881, 5.003, 1.723], [4.067, 5.346, 3.805], [4.204, 5.348, 7.853], [8.559, 0.81, 0.873]], "Si": [[8.03, 5.777, 3.742], [8.364, 6.515, 10.606], [5.251, 5.473, 4.864], [3.768, 1.087, 3.965], [1.134, 4.055, 1.771], [9.372, 4.6, 1.323], [3.719, 5.84, 2.271], [9.313, 7.224, 7.682], [0.381, 7.555, 4.849], [5.754, 10.652, 2.293], [9.352, 0.312, 10.634], [0.917, 1.554, 0.341], [10.364, 5.114, 5.665], [7.587, 9.418, 6.362], [4.789, 8.353, 5.729], [5.094, 1.693, 8.95]]}}, "structure_relaxed_by_dft": {"cubic_cell_side_angstrom": 11.008, "positions_angstrom": {"B": [[8.083, 1.993, 1.226], [7.661, 0.376, 8.302], [5.767, 2.821, 5.55], [3.075, 8.04, 7.95], [7.556, 10.642, 3.84], [10.343, 2.431, 6.148], [5.917, 1.605, 0.485], [5.463, 5.871, 0.113], [1.396, 1.914, 3.325], [4.051, 8.375, 2.81], [0.752, 8.276, 7.332], [1.723, 0.492, 5.362], [8.864, 8.302, 3.96], [4.692, 4.128, 7.353], [0.851, 0.965, 7.532], [2.531, 0.855, 9.496], [4.216, 6.025, 8.917], [10.744, 8.626, 2.4], [8.001, 1.828, 5.141], [9.794, 8.588, 0.299]], "O": [[7.977, 8.003, 6.797], [6.978, 10.172, 2.721], [6.551, 5.108, 4.095], [4.739, 5.46, 10.02], [4.794, 0.449, 3.084], [3.016, 0.148, 5.01], [8.152, 5.338, 2.079], [1.156, 2.964, 0.514], [4.159, 8.668, 4.152], [2.858, 2.215, 3.396], [4.953, 2.971, 7.947], [4.959, 5.614, 1.359], [8.759, 4.886, 10.68], [3.768, 0.833, 8.875], [9.448, 8.852, 2.806], [9.152, 7.389, 0.308], [6.369, 0.828, 8.369], [1.76, 8.257, 8.261], [9.107, 5.051, 4.427], [9.779, 7.916, 4.953], [1.094, 8.298, 6.002], [1.137, 0.952, 2.216], [5.468, 2.278, 10.395], [10.469, 8.167, 7.792], [6.747, 2.305, 1.345], [2.331, 4.965, 1.745], [0.947, 1.297, 4.606], [1.347, 0.073, 6.624], [6.662, 6.487, 10.911], [9.06, 2.909, 1.447], [7.803, 7.375, 3.772], [10.805, 0.771, 10.872], [0.739, 3.187, 3.11], [8.615, 0.684, 9.22], [4.703, 9.125, 1.87], [10.947, 8.745, 1.058], [3.313, 7.316, 2.395], [0.729, 8.239, 3.286], [8.134, 9.681, 4.719], [5.169, 4.156, 5.975], [9.284, 1.885, 5.458], [5.611, 0.279, 0.642], [1.401, 1.039, 8.769], [9.289, 9.601, 10.548], [5.192, 6.804, 5.647], [7.978, 10.621, 7.197], [0.525, 6.018, 4.885], [10.807, 3.686, 5.909], [3.625, 8.53, 6.814], [5.908, 9.378, 5.989], [7.514, 0.934, 4.212], [9.685, 5.853, 6.835], [3.812, 7.31, 8.862], [7.093, 2.727, 5.713], [4.886, 1.962, 5.118], [10.822, 1.787, 7.249], [8.417, 6.773, 8.901], [2.422, 0.772, 10.851], [10.722, 4.956, 1.493], [3.977, 5.226, 3.8], [4.086, 5.242, 7.764], [8.393, 0.732, 0.804]], "Si": [[7.938, 5.777, 3.599], [8.214, 6.404, 10.444], [5.184, 5.446, 4.816], [3.844, 1.201, 4.102], [1.014, 4.009, 1.76], [9.207, 4.503, 1.188], [3.613, 5.737, 2.276], [9.178, 7.205, 7.552], [0.343, 7.635, 4.742], [5.529, 10.5, 2.058], [9.341, 0.208, 10.606], [1.101, 1.335, 0.659], [10.298, 5.142, 5.502], [7.495, 9.415, 6.253], [4.692, 8.367, 5.635], [5.126, 1.677, 8.936]]}}, "run_times": ["melt and quench on the learned potential PET-MAD-S 1.6, 6 runs (98 to 103 atoms): 3,578 to 7,460 s each on 4 vCPUs (AMD EPYC, Intel Xeon).", "r²SCAN+rVV10 relaxation in VASP, 6 runs (98 to 103 atoms): 198 to 1,278 s each on 16 vCPUs (AMD EPYC, Intel Xeon).", "r²SCAN response to a field in VASP, 4 runs (98 to 103 atoms): 693 to 1,843 s each on 16 vCPUs (AMD EPYC, Intel Xeon).", "r²SCAN+rVV10 force constants in VASP, 4 runs (98 to 103 atoms): 379 to 699 s each on 16 vCPUs (AMD EPYC, Intel Xeon).", "r²SCAN+rVV10 elastic constants in VASP, 6 runs (98 to 103 atoms): 739 to 949 s each on 16 vCPUs (AMD EPYC, Intel Xeon).", "HSE06 levels in VASP, 4 runs (98 to 103 atoms): 91 to 173 s each on 16 vCPUs (AMD EPYC, Intel Xeon).", "r²SCAN optical spectrum in VASP, 4 runs (98 to 103 atoms): 321 to 542 s each on 16 vCPUs (AMD EPYC, Intel Xeon).", "r²SCAN response to a field in VASP (again, by damped steps, as the Born charges had missed their sum rule), 2 runs (98 atoms): 947 to 1,131 s each on 16 vCPUs (AMD EPYC, Intel Xeon)."]}